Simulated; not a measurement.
{"material": "amorphous Zn₅₃Sn₂₈Ga₁₉ oxide", "family": "amorphous oxide semiconductors", "design": {"base": "Zn", "second": "Sn", "second_percent": 28, "third": "Ga", "third_percent": 19, "fourth": null, "fourth_percent": 0}, "nominal_atomic_percent": {"Ga": 8.0, "O": 57.89, "Sn": 11.79, "Zn": 22.32}, "method": "The learned potential PET-MAD-S 1.6 cooled 6 melts of about 101 atoms (starting temperature 3200 to 3800 K) at 70 to 83 K/ps, with its pressure corrected to DFT's, to 45% of their starting temperature, and then to 300 K in a few ps. r²SCAN+rVV10 then relaxed each glass's atoms and volume at 0 K. Springs kept the hot anions from pairing. So fast a quench leaves more disorder than a real glass has, and the composition may really crystallise or unmix. VASP then calculated the cells in r²SCAN+rVV10 at one k-point, without spin. A cell counts as relaxed if no force is over 0.15 eV/Å. A learned potential proposes how the ions follow a strain or a field, and directions in which it slides are pinned. That can leave one cell's modulus a fifth too high. The moduli are Voigt's averages, an upper bound. Neighbours are counted within 1.32 times the cation's usual distance to its three nearest anions, and their means are over the cations. The mean bond length averages each kind of bond's median. The formation energy is from the elements' crystals and molecules, whose runs had their own cutoff and k-meshes, with no correction. The electrons' responses are plain r²SCAN's. ε∞ is from our DFT code, by perturbation theory on a 3×3×3 mesh, with the cells as VASP had relaxed them. The ions' part of κ is VASP's, with Born charges from a finite field at one k-point. The spectrum is VASP's, of independent electrons on a 3×3×3 mesh, with the empty bands raised by HSE06's shift. Tauc's line is fitted where α is 30,000 to 200,000 per cm, and no gap is given where it ends well below the cells' lowest transitions. The index is at 633 nm, from our DFT code's ε∞, with that spectrum's dispersion.", "check_against_measurements": {"summary": "Against measurements on dense films and bulk glasses of oxides and oxynitrides, this method's mean error, and its root-mean-square error in a change, were: density 1% low and 5% (45 cases); Young's modulus 18% low and 21% (29 cases); index 1% high and 3% (34 cases); dielectric constant κ 3% low and 37% (76 cases); Tauc gap 13% low and 23% (31 cases, and 1 with no value). Over amorphous materials of all sorts, they were 1% high and 2% for 50 bond lengths, and 1% high and 13% for 53 coordination numbers. No formation energy or thermal conductivity was compared. Those cases had ε∞ from VASP's finite field at one k-point, so the index and κ with our DFT code's ε∞ haven't been compared with measurements.", "properties": {"density": {"bar": "met", "least_change_taken_as_resolved": "12%"}, "Young's modulus": {"bar": "missed, with an error in a change of 21% (23% among films), against a bar of 11% and 64% for predicting no change", "least_change_taken_as_resolved": "26%"}, "refractive index": {"bar": "missed, with an error in a change of 4.1% among films, against a bar of 3.5% and 19% for predicting no change", "least_change_taken_as_resolved": "7%"}, "dielectric constant κ": {"bar": "missed, with an error in a change of 37% (45% among films), against a bar of 15% and 90% for predicting no change", "least_change_taken_as_resolved": "57%"}, "mean bond length": {"bar": "missed, with an error in a change of 2.7% among films, against a bar of 2% and 22% for predicting no change", "least_change_taken_as_resolved": "4%"}, "mean coordination number": {"bar": "missed, with an error in a change of 13% (15% among films), against a bar of 10% and 69% for predicting no change", "least_change_taken_as_resolved": "17%"}}}, "density_g_per_cm3": {"mean": 5.802, "standard_error": 0.035, "cells": 6}, "youngs_modulus_gpa": {"mean": 104.533, "standard_error": 2.101, "cells": 6}, "refractive_index": {"mean": 2.066, "standard_error": 0.003, "cells": 4}, "static_dielectric_constant": {"mean": 13.215, "standard_error": 0.448, "cells": 4}, "mean_coordination": {"mean": 4.749, "standard_error": 0.036, "cells": 6}, "mean_bond_length_angstrom": {"mean": 1.996, "standard_error": 0.004, "cells": 6}, "formation_energy_ev_per_atom": {"mean": -1.711, "standard_error": 0.005, "cells": 6}, "reuss_lower_bound_on_youngs_modulus_gpa": 97.857, "neighbours": {"Ga": {"O": {"number": 4.396, "median_distance_angstrom": 1.878}}, "O": {"Ga": {"number": 0.601, "median_distance_angstrom": 1.878}, "Sn": {"number": 1.174, "median_distance_angstrom": 2.057}, "Zn": {"number": 1.675, "median_distance_angstrom": 1.995}}, "Sn": {"O": {"number": 5.722, "median_distance_angstrom": 2.057}}, "Zn": {"O": {"number": 4.356, "median_distance_angstrom": 1.995}}}, "notes_on_the_results": {"remarks": ["HSE06's highest filled and lowest empty levels at Γ, which may be a defect's, lie 2.68, 2.54, 2.49, 2.24 eV apart in the cells. It puts the six levels on each side of the gap 1.22 eV further apart, on average, than r²SCAN does.", "No Tauc gap is given, since the fitted line ends below the cells' lowest transitions.", "The cells' own indices are 2.060, 2.074, 2.061, 2.068, and those cells' mean density is 5.827 g/cm³."]}, "run_times": ["r²SCAN response to a field in our DFT code, 4 runs (100 to 102 atoms): 29 to 36 s each on one H100."]}